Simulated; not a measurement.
{"formula": "ZnCN2", "space_group": "R-3m", "property": "dielectric response", "method": {"name": "r²SCAN perturbation theory, at 0 K", "program": "dft", "known_error": "In our tests against measurements, in r²SCAN, electronic permittivities of main-group and closed-shell compounds were typically 4% too high (65 crystals), and static ones under 20 were 4% off (85, mostly measured at room temperature)."}, "notes": ["The indices and the reflectance, at normal incidence, hold well below the gap and above the vibrations, and the polarisability is by Clausius and Mossotti's relation. A single permittivity is a mean over directions, and the single index and the reflectance follow from the mean electronic permittivity. The principal indices are listed lowest first, and the birefringence is their spread.", "Tensors have x along a and y in the plane of a and b, and a Born tensor is that of the atom at its site's listed position, with a row for each direction of the field.", "The listed frequencies are harmonic, at Γ and transverse, with each degenerate set given once. Stability away from Γ wasn't calculated.", "The remaining notes are on the crystal's structure and ground state.", "The gap in r²SCAN is typically 20 to 30% too narrow, by our tests."], "caution": "Some of these results are doubtful; see the notes after them.", "values": {"static_permittivity": 16.3, "electronic_permittivity": 4.49, "ionic_permittivity": 11.8, "refractive_index": 2.12, "principal_refractive_indices": [1.834, 1.834, 2.596], "birefringence": 0.762, "reflectance_below_the_gap": 0.129, "electronic_polarisability_Å3_per_formula_unit": 5.44, "static_permittivity_tensor": [[12.0, 0, 0], [0, 12.0, 0], [0, 0, 24.8]], "electronic_permittivity_tensor": [[3.36, 0, 0], [0, 3.36, 0], [0, 0, 6.74]], "born_charges_e": [{"site": "Zn", "mean": 2.76, "tensor": [[2.42, 0, 0], [0, 2.42, 0], [0, 0, 3.45]]}, {"site": "C", "mean": 1.64, "tensor": [[-0.1, 0, 0], [0, -0.1, 0], [0, 0, 5.12]]}, {"site": "N", "mean": -2.2, "tensor": [[-1.16, 0, 0], [0, -1.16, 0], [0, 0, -4.28]]}], "infrared_active_frequencies_cm-1": [175, 216, 658, 2071], "permittivity_that_each_adds": [5.65, 5.62, 0.11, 0.39], "other_optical_frequencies_cm-1": [220, 1334], "highest_polar_longitudinal_frequency_cm-1": 2247}, "structure": {"cell": {"a": 3.238, "c": 14.001}, "sites": [["Zn", "3a", 0, 0, 0], ["C", "3b", 0, 0, 0.5], ["N", "6c", 0, 0, 0.4125]], "relaxed_in": "r²SCAN", "starting_structure": "a calculated one from the Open Quantum Materials Database"}, "ground_state": {"method": "r²SCAN", "program": "dft", "energy_above_hull_meV_per_atom": 52, "magnetic_order": "none"}, "notes_on_the_results": {"notes": ["The k-mesh may be coarse for the vibrations. It wasn't refined further, since a small error in their forces would change the static permittivity by under 4%.", "Of the 11.8 that the ions add to the mean permittivity, 5.65 comes from the vibration at 175 cm⁻¹ (kinetic energy 39% N, 38% Zn and 23% C) and 5.62 from that at 216 cm⁻¹ (48% N, 38% Zn and 14% C). The polar vibrations' mean frequency, weighted by what each adds and taken over inverse squares, is 196 cm⁻¹.", "The lowest optical vibration's kinetic energy is 39% N, 38% Zn and 23% C, and the highest one's 74% C and 26% N.", "The structure's symmetry forbids piezoelectricity.", "The remaining notes are on the crystal's structure and ground state.", "The crystal lies 52 meV per atom above another structure of this formula, a measured one (COD 2011885) in space group I-42d."]}, "run_times": {"this_property": ["r²SCAN DFPT Γ-point phonons, permittivity and Born charges with their ground state (4 atoms, 196 k-points, further k-points of its own for the field's response): 20 s on 4 vCPUs (AMD EPYC)."]}}